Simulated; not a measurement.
{"series": "Capture at the (+3/+2) level of C on a cation's site, in several hosts", "what_changes": "the host", "about": "These values are gathered from the members' own records, and the series may have further members that aren't given here. A pair of members is compared in the methods that have both. The methods disagree on it if two put it in opposite orders, each by more than any stated margin, and it's otherwise too close to tell if one is within that margin. Signs are counted likewise. A percentage is null where the mean size is within the margin. Agreement between methods doesn't show that they're right.", "quantities": [{"quantity": "the level above the valence band, in eV", "methods_and_checks": ["DFT, in supercells of 120 to 224 sites, with the screened hybrid HSE06, r²SCAN with 1/ε∞ of exact exchange (DD-r²SCAN), the middle-range hybrid HISS and plain r²SCAN. Each has its own band edges and its own curves, along the line between the two charges' minima. A small v is a vacancy. HSE06's levels passed their lab check, missing 55 measured ones, mostly in Si, Ge and GaN, by 0.13 eV on average (10% of the gap), while HISS's and r²SCAN's failed it. HSE06's differences within a host missed by 0.14 eV, nearly their own mean size, its only three in oxides were about 0.4 eV too shallow, and no gate oxide or silicon nitride was checked."], "members": [{"member": "C_La in hexagonal La₂O₃", "note": "Its own record has further notes. The search for starts, in HSE06 or r²SCAN, met a state well under its own lowest C_La(+3), at this charge or another, in which the host had rearranged further or another defect had formed. That state wasn't taken as a start. The search for starts, in HSE06 or r²SCAN, met a state well under its own lowest C_La(+2), at this charge or another, in which the host had rearranged further or another defect had formed. That state wasn't taken as a start.", "HSE06": 0.47, "DD-r²SCAN": 1.01, "HISS": 1.04}, {"member": "C_Al in α-Al₂O₃", "note": "Its own record has further notes. It's outside the gap in r²SCAN.", "HSE06": 0.27, "DD-r²SCAN": 1.31, "HISS": 0.76, "r²SCAN": -0.32}], "agreement": {"margin": 0.03, "all methods": {"on_each_member's_sign": {"agree": 1, "disagree": 1}, "on_each_pair's_order": {"agree": 0, "disagree": 1}}, "DD-r²SCAN against HSE06": {"on_each_member's_sign": {"agree": 2, "disagree": 0}, "on_each_pair's_order": {"agree": 0, "disagree": 1}, "mean_difference": 0.79, "mean_absolute_difference_as_percent_of_the_mean_size": 213.5, "mean_absolute_difference_in_changes_between_members_as_percent_of_their_mean_size": 250.0}, "HISS against HSE06": {"on_each_member's_sign": {"agree": 2, "disagree": 0}, "on_each_pair's_order": {"agree": 1, "disagree": 0}, "mean_difference": 0.53, "mean_absolute_difference_as_percent_of_the_mean_size": 143.2, "mean_absolute_difference_in_changes_between_members_as_percent_of_their_mean_size": 40.0}}}, {"quantity": "the mean of the two charges' relaxation energies, in eV", "methods_and_checks": ["DFT, in supercells of 120 to 224 sites, with the screened hybrid HSE06, r²SCAN with 1/ε∞ of exact exchange (DD-r²SCAN), the middle-range hybrid HISS and plain r²SCAN. Each has its own band edges and its own curves, along the line between the two charges' minima. A small v is a vacancy. These missed their lab check: 20 in HSE06, mostly in GaN, were too large by 0.17 eV on average (53% of their mean), as an offset and not a factor, though changes within a host were good to 28%."], "members": [{"member": "C_La in hexagonal La₂O₃", "note": "Its own record has further notes. HSE06's rests on an extended curve.", "HSE06": 1.11, "DD-r²SCAN": 1.18, "HISS": 1.25}, {"member": "C_Al in α-Al₂O₃", "note": "Its own record has further notes. HSE06's and r²SCAN's rest on an extended curve.", "HSE06": 1.23, "DD-r²SCAN": 1.58, "HISS": 1.57, "r²SCAN": 0.73}], "agreement": {"margin": 0.03, "all methods": {"on_each_member's_sign": {"agree": 2, "disagree": 0}, "on_each_pair's_order": {"agree": 1, "disagree": 0}}, "DD-r²SCAN against HSE06": {"on_each_member's_sign": {"agree": 2, "disagree": 0}, "on_each_pair's_order": {"agree": 1, "disagree": 0}, "mean_absolute_difference_as_percent_of_the_mean_size": 17.9, "mean_absolute_difference_in_changes_between_members_as_percent_of_their_mean_size": 233.3}, "HISS against HSE06": {"on_each_member's_sign": {"agree": 2, "disagree": 0}, "on_each_pair's_order": {"agree": 1, "disagree": 0}, "mean_difference": 0.24, "mean_absolute_difference_as_percent_of_the_mean_size": 20.5, "mean_absolute_difference_in_changes_between_members_as_percent_of_their_mean_size": 166.7}}}, {"quantity": "the classical barrier to capturing a hole, in eV, where the level is in the gap and the curves give one under 2.5", "methods_and_checks": ["DFT, in supercells of 120 to 224 sites, with the screened hybrid HSE06, r²SCAN with 1/ε∞ of exact exchange (DD-r²SCAN), the middle-range hybrid HISS and plain r²SCAN. Each has its own band edges and its own curves, along the line between the two charges' minima. A small v is a vacancy. These missed their lab check: half of 16 in HSE06 were 0.12 to 2.3 eV where the measured activation energy is under 0.09, so a high one doesn't show that the real capture is slow."], "members": [{"member": "C_La in hexagonal La₂O₃", "note": "Its own record has further notes.", "HSE06": 0.09, "DD-r²SCAN": 0.0, "HISS": 0.01}, {"member": "C_Al in α-Al₂O₃", "note": "Its own record has further notes.", "DD-r²SCAN": 0.01}]}]}